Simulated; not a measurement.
{"formula": "TaIr2Pd", "space_group": "P4/mmm", "property": "Bader charges", "method": {"name": "r²SCAN, with Bader's analysis of the density", "program": "our DFT code", "known_error": "In our tests on over 100 crystals, our DFT code's and VASP's mean charges of an element differed by 0.01 e in the median, and by about 0.3 e at most, in perchlorates, where our DFT code's match a calculation with all the electrons."}, "notes": ["A Bader charge is not an oxidation state: in a salt it's usually smaller, and in an alloy it also counts how the atoms share the space.", "Our own script averages the atoms' charges, and gives any maximum of the density on a bond between two like atoms of a non-metal or metalloid to those atoms.", "Electrons between the atoms, as in an electride, count as an atom's unless the density has a maximum there.", "The values leave out spin–orbit coupling."], "values": {"mean_charges_e": {"Ta": 1.74, "Ir": -0.71, "Pd": -0.32}, "mean_basin_volumes_Å3": {"Ta": 11.7, "Ir": 16.9, "Pd": 14.2}}, "structure": {"cell": {"a": 3.962, "c": 3.806}, "sites": [["Ta", "1a", 0, 0, 0], ["Ir", "2e", 0, 0.5, 0.5], ["Pd", "1c", 0.5, 0.5, 0]], "relaxed_in": "r²SCAN", "starting_structure": "a calculated one from the Alexandria database"}, "ground_state": {"method": "r²SCAN", "program": "our DFT code", "energy_above_hull_meV_per_atom": 105, "magnetic_order": "none"}, "run_times": {"this_property": ["Our DFT code, r²SCAN single point with Bader charges (4 atoms, 3,528 k-points): 32 s on 4 vCPUs (Intel Xeon)."]}}